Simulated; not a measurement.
{"formula": "HfS2", "space_group": "R-3m", "property": "Bader charges", "method": {"name": "r²SCAN+rVV10, with Bader's analysis of the density", "program": "our DFT code", "known_error": "In our tests on over 100 crystals, our DFT code's and VASP's mean charges of an element differed by 0.01 e in the median, and by about 0.3 e at most, in perchlorates, where our DFT code's match a calculation with all the electrons."}, "notes": ["A Bader charge is not an oxidation state: in a salt it's usually smaller, and in an alloy it also counts how the atoms share the space.", "Our own script averages the atoms' charges, and gives any maximum of the density on a bond between two like atoms of a non-metal or metalloid to those atoms.", "The values leave out spin–orbit coupling.", "The remaining notes are on the crystal's structure and ground state.", "The gap in r²SCAN+rVV10 is typically 20 to 30% too narrow, by our tests."], "caution": "The crystal's structure or ground state is in some doubt; see the notes after the results.", "values": {"mean_charges_e": {"Hf": 2.25, "S": -1.12}, "mean_basin_volumes_Å3": {"Hf": 12.0, "S": 28.3}}, "structure": {"cell": {"a": 3.633, "c": 18.021}, "sites": [["Hf", "3a", 0, 0, 0], ["S", "6c", 0, 0, 0.2536]], "relaxed_in": "r²SCAN+rVV10", "starting_structure": "a calculated one from the Alexandria database"}, "ground_state": {"method": "r²SCAN+rVV10", "program": "our DFT code", "energy_above_hull_meV_per_atom": 7, "magnetic_order": "none"}, "notes_on_the_results": {"notes": ["The remaining notes are on the crystal's structure and ground state.", "The crystal lies 7 meV per atom above another structure of this formula, in space group P-3m1."]}, "run_times": {"this_property": ["Our DFT code, r²SCAN+rVV10 single point with Bader charges (3 atoms, 500 k-points): 5 s on 4 vCPUs (AMD EPYC)."]}}